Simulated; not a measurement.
{"formula": "V6CrSn", "space_group": "Pm-3", "property": "magnetocrystalline anisotropy and orbital moments", "method": {"name": "r²SCAN with spin–orbit coupling, by second variation with a local stand-in for r²SCAN's exchange–correlation kernel in the spins' response", "program": "dft", "known_error": "We haven't tested its orbital moments against measurements."}, "notes": ["Orbital moments are means over a site's atoms, within atomic spheres, in second variation, and positive where parallel to the atom's spin.", "The finest k-mesh has 432 points, with 73 empty bands and a smearing of 0.1 eV.", "The remaining notes are on the crystal's structure and ground state.", "r²SCAN puts the magnetic metals Cr, Fe and Co too low in energy beside many of their compounds, so one that has been made can seem unstable, most of all where that element is among its competing phases.", "r²SCAN can give a metal moments that are too large, or that the real one lacks, and can choose the wrong order."], "structure": {"cell": {"a": 4.835}, "sites": [["V", "6f", 0.2358, 0, 0.5], ["Cr", "1a", 0, 0, 0], ["Sn", "1b", 0.5, 0.5, 0.5]], "relaxed_in": "r²SCAN", "starting_structure": "a guess, made by putting other elements into a known structure and scaling its cell"}, "values": {"anisotropy_constant_MJ_per_m3": null, "orbital_moments_μB": {"spins along a": {"V": -0.005, "Cr": -0.021}}}, "ground_state": {"method": "r²SCAN", "program": "dft", "energy_above_hull_meV_per_atom": 54, "magnetic_order": "ferrimagnetic"}, "notes_on_the_results": {"notes": ["Spin–orbit coupling is added to the collinear state by second variation. In r²SCAN the spin moments within atomic spheres are V 0.32, Cr −2.22 μB.", "The crystal and its order are cubic, so to second order in the coupling no direction is favoured. The fourth-order constant that is left isn't calculated. In a metal it is usually some hundredths of a MJ/m³, but can be much more where an atom has a large orbital moment."]}, "run_times": {"this_property": ["r²SCAN single point with force-theorem magnetic anisotropy (8 atoms, 432 k-points, spin-polarised): 48 s on 4 vCPUs (AMD EPYC)."]}}